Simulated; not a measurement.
{"formula": "Y3ZnC3", "space_group": "Pmma", "property": "orbital make-up of the electronic states", "method": {"name": "r²SCAN+rVV10, with Löwdin's projections of the states", "program": "our DFT code", "known_error": "In our tests on 61 crystals, our DFT code and VASP agreed within 0.05 eV on a centre and 1 point on a share nine times in ten, but another choice of orbitals often changes a share by 10 to 60% of itself, and typically moves a centre by 0.1 eV, or by 0.3 for an early metal's d and 0.7 for a metal's p."}, "notes": ["Our DFT code projects the states on free atoms' orbitals, made orthogonal by Löwdin's method, and our own script averages over energy, so counts and shares are approximate.", "A shell's centre is the mean energy of the middle 80% of its filled states, over all its element's atoms, and its marks are the means around their 10% and 90% points. Its count includes its share of the bonds, so a formally empty shell has one too.", "In our tests against measurement (in arXiv:1505.05245 and arXiv:2007.11150), r²SCAN put the d states of Zn and Cd 1.6 to 3.2 eV too high.", "Energies are from the Fermi level, and states are counted down to −17 eV. A shell may have gaps between its marks, so its centre is a mean and needn't be a level. Weight in a distant band can pull a mark far out, and the centre too.", "Densities of states are of both spins, and are converged to about 5%, except beside narrow peaks and in dips. Those at the Fermi level are averaged over about 0.1 eV, so beside a steep edge they take in its tail.", "The rest of the states lies in shells that aren't named, such as most elements' outer s, or in no orbital, as between the atoms. Most metals' empty p shells aren't projected on, so their neighbours' counts and shares take in part of that weight.", "The d shell of Y is wide enough to take in part of the neighbours' states, so its weight in the filled states and at the Fermi level can be too high."], "structure": {"cell": {"a": 7.017, "b": 3.558, "c": 9.926}, "sites": [["Y", "2e", 0.25, 0, 0.0451], ["Y", "4j", 0.0101, 0.5, 0.303], ["Zn", "2e", 0.25, 0, 0.4959], ["C", "2e", 0.25, 0, 0.2895], ["C", "4j", 0.0084, 0.5, 0.934]], "relaxed_in": "r²SCAN+rVV10", "starting_structure": "a calculated one, made by putting other elements into a structure from the Materials Project or the Crystallography Open Database and relaxing it with the learned potential PET-OMat"}, "values": {"filled_shells": {"Y 4d": {"electrons_per_atom": 2.0, "centre_eV": -2.61, "lower_mark_eV": -7.9, "upper_mark_eV": -0.4}, "Zn 3d": {"electrons_per_atom": 9.9, "centre_eV": -6.94, "lower_mark_eV": -7.1, "upper_mark_eV": -6.8}, "C 2p": {"electrons_per_atom": 3.2, "centre_eV": -3.63, "lower_mark_eV": -7.8, "upper_mark_eV": -1.0}}, "states_at_the_fermi_level_per_eV_per_atom": 0.27, "mean_states_per_eV_per_atom_in_ranges_from_the_fermi_level": {"−1.5 to 0 eV": 0.49, "−0.3 to 0 eV": 0.37, "0 to 0.3 eV": 0.28, "0 to 1.5 eV": 0.33}, "shares_at_the_fermi_level_percent": {"Y 4d": 59, "C 2p": 21, "Zn 3d": 1, "the rest": 20}, "states_at_the_fermi_level_per_eV_per_atom_of_its_element": {"Y 4d": 0.37, "Zn 3d": 0.011, "C 2p": 0.13}}, "ground_state": {"method": "r²SCAN+rVV10", "program": "our DFT code", "energy_above_hull_meV_per_atom": 28, "magnetic_order": "none"}, "notes_on_the_results": {"notes": ["Within 1.5 eV of the Fermi level the density of states, per eV and atom and averaged over about 0.1 eV, is highest (0.90) at −1.20 eV. It stays above half of that from −1.38 to −0.93 eV. Within 1.5 eV of the Fermi level it is lowest (0.24) at the lower end of that range."]}, "run_times": {"this_property": ["Our DFT code, r²SCAN+rVV10 single point with density of states (14 atoms, 200 k-points, 1,260-point k-mesh for the density of states): 32 s on 16 vCPUs (AMD EPYC)."]}}